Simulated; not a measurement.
{"formula": "HfRu3C", "space_group": "Pm-3m", "property": "band gap", "method": {"name": "HSE06, without phonons or spin–orbit coupling", "program": "dft", "known_error": "In our tests HSE06 closed several narrow gaps, of up to 0.3 eV, and an optical one of 0.75 eV. A zero can also be false where the real crystal has a lower symmetry."}, "values": {"band_gap_eV": 0.0}, "structure": {"cell": {"a": 4.06}, "sites": [["Hf", "1a", 0, 0, 0], ["Ru", "3c", 0, 0.5, 0.5], ["C", "1b", 0.5, 0.5, 0.5]], "relaxed_in": "r²SCAN", "starting_structure": "a calculated one from the Open Quantum Materials Database"}, "ground_state": {"method": "r²SCAN", "program": "dft", "energy_above_hull_meV_per_atom": 36, "band_gap_eV": 0.0, "band_gap_with_spin_orbit_eV": 0.0, "magnetic_order": "none"}, "run_times": {"this_property": ["HSE06 single point with band energies (5 atoms, 256 k-points, bands at 2 k-points): 11 s on 16 vCPUs (AMD EPYC)."]}}